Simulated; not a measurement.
{"formula": "Ni8Ge2Si", "space_group": "C2/m", "property": "Bader charges", "method": {"name": "r²SCAN, with Bader's analysis of the density", "program": "our DFT code", "known_error": "In our tests on over 100 crystals, our DFT code's and VASP's mean charges of an element differed by 0.01 e in the median, and by about 0.3 e at most, in perchlorates, where our DFT code's match a calculation with all the electrons."}, "notes": ["Sites are numbered by element in the order of the structure's list, and are given only where an element's atoms differ by 0.05 e or more.", "A Bader charge is not an oxidation state: in a salt it's usually smaller, and in an alloy it also counts how the atoms share the space.", "Our own script averages the atoms' charges, and gives any maximum of the density on a bond between two like atoms of a non-metal or metalloid to those atoms.", "Electrons between the atoms, as in an electride, count as an atom's unless the density has a maximum there."], "structure": {"cell": {"a": 12.792, "b": 3.682, "c": 5.487, "beta": 108.06}, "sites": [["Ni", "4i", 0.0896, 0, 0.4508], ["Ni", "4i", 0.1695, 0, 0.9287], ["Ni", "4i", 0.3384, 0, 0.7739], ["Ni", "4i", 0.4693, 0, 0.239], ["Ge", "4i", 0.3004, 0, 0.3293], ["Si", "2a", 0, 0, 0]], "relaxed_in": "r²SCAN", "starting_structure": "a calculated one from the Alexandria database"}, "values": {"mean_charges_e": {"Ni": -0.1, "Ge": 0.16, "Si": 0.47}, "charges_of_unlike_sites_e": {"Ni1": -0.07, "Ni2": -0.16, "Ni3": -0.03, "Ni4": -0.14}, "mean_basin_volumes_Å3": {"Ni": 10.9, "Ge": 12.6, "Si": 10.9}}, "ground_state": {"method": "r²SCAN", "program": "our DFT code", "energy_above_hull_meV_per_atom": 76, "magnetic_order": "none"}, "notes_on_the_results": {"notes": ["The remaining notes are on the crystal's structure and ground state.", "Another structure of this formula, one from Alexandria in space group Immm, lies 29 meV per atom below the crystal."]}, "run_times": {"this_property": ["Our DFT code, r²SCAN single point with Bader charges (11 atoms, 800 k-points): 46 s on 16 vCPUs (Intel Xeon)."]}}